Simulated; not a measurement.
{"formula": "Sr2Pd2Bi", "space_group": "C2/c", "property": "optical response and colour of a metal", "method": {"name": "r²SCAN+rVV10", "program": "dft", "known_error": "In our tests on 21 metals, its reflectance near 633 nm missed the measured one by 4 percentage points in the median, but by 19 to 28 in copper, TiN and AuAl₂, and in an earlier test by 38 in VN."}, "notes": ["The spectrum is that of independent particles, without local fields or spin–orbit coupling. The free electrons' damping isn't calculated, but taken as 0.1 eV. The transitions between bands are smeared by 0.1 eV, and their lifetimes, which would smooth peaks and dips, are left out.", "A reflectance is a flat surface's at normal incidence, and the colour is that of its mirror reflection in daylight. They and ε are means over polarisations. The film is free-standing and has that mean ε, and the sunlight is AM1.5G. The sphere is far smaller than the wavelength, and a value for a range is a mean over photon energy.", "The lowest plasmon is taken as the first energy at which ε₁ rises through zero with an ε₂ under 2, or under 5 if that zero is sharp. The strongest peak of energy loss can lie far higher. Over 8 eV ε₁ often grazes zero, so the plasmon can be many eV wide, and another zero could have counted. Its energy hasn't been tested against measurement."], "values": {"unscreened_plasma_energy_of_free_electrons_eV": 2.08, "least_unscreened_plasma_energy_over_polarisations_eV": 1.7, "polarisation_of_plasmon_and_onset": "in the direction in which the crystal conducts best", "lowest_plasmon_eV": 10.89, "interband_onset_eV": null, "reflectance_percent": {"450 nm": 41, "550 nm": 44, "633 nm": 45, "650 nm": 45}, "permittivity_at_633_nm": {"ε1": 2.3, "ε2": 13}, "interband_ε2": {"0.5 eV": 43, "0.75 eV": 19, "1 eV": 18, "1.25 eV": 21, "1.5 eV": 19, "2 eV": 14, "3 eV": 8.9, "5 eV": 5.5}, "colour_CIELAB": {"L*": 72, "a*": -1, "b*": 3, "C*": 3}, "sunlight_absorbed_by_an_opaque_piece_percent": 52, "daylight_through_a_10_nm_film_percent": 36, "width_of_hyperbolic_range_eV": 0.0, "absorption_of_a_small_sphere_in_water_um2_per_um3": {"400 to 700 nm": 21, "700 to 1350 nm": 6.5}, "mean_interband_ε2_from_800_to_2500_nm": 22}, "structure": {"cell": {"a": 10.347, "b": 5.918, "c": 8.621, "beta": 103.81}, "sites": [["Sr", "8f", 0.1487, 0.1533, 0.15], ["Pd", "8f", 0.1354, 0.3699, 0.4913], ["Bi", "4e", 0, 0.6681, 0.25]], "relaxed_in": "r²SCAN+rVV10", "starting_structure": "a calculated one from the Alexandria database"}, "ground_state": {"method": "r²SCAN+rVV10", "program": "dft", "energy_above_hull_meV_per_atom": 71, "magnetic_order": "none"}, "notes_on_the_results": {"notes": ["The free electrons' plasma energy is 2.08 eV (2.5 at 18° from c, 2.0 at 32° from a and 1.7 along b). The plasmon is given for light polarised in the direction in which the crystal conducts best. That polarisation's ε₁ first rises through zero at 1.21 eV, but with an ε₂ of 21 that is too damped to count as a plasmon. The lowest zero that is sharp, or has little loss, is the plasmon at 10.89 eV.", "Up to 8 eV, the mean ε₂ of the transitions between bands has a local peak of 22 at 1.2 eV. For light polarised in the direction in which the crystal conducts best, the ε₂ of the transitions between bands is already over 1 at 0.3 eV, the lowest energy that is looked at, so no onset is given. A clear window, in which it stays under 1 just above the plasmon, is looked for only where the plasmon lies under 5 eV.", "At 633 nm, by axis, ε is −1.9 + 12i perpendicular to the ab plane, 4.1 + 11i along b and 4.8 + 17i along a. Depending on the polarisation, the reflectance runs from 39 to 48%, a contrast of 9 points.", "The absorption of a small sphere of it in water has no strong, clear peak between 0.5 and 5 eV, but rises to 84 μm² per μm³ by 5 eV. The sphere's plasmon needs ε₁ near −3.5 and a small ε₂.", "From 0.34 eV to 3.79 eV, ε₁ is negative for one polarisation and positive for another, and that is the widest of several such stretches. But to count as hyperbolic it has to be larger in size than ε₂ in both, and no such range is 0.05 eV wide. Within that stretch it comes nearest at 0.78 eV, where ε is −20 + 24i at 30° from c and 12 + 15i along b.", "The remaining notes are on the crystal's structure and ground state.", "Another structure of this formula, one from Alexandria in space group Immm, lies 12 meV per atom below the crystal."]}, "run_times": {"this_property": ["r²SCAN+rVV10 single point with independent-particle optics (10 atoms, 240 k-points, 183 bands, k·p interpolation between the k-points): 2.4 min on 16 vCPUs (Intel Xeon)."]}}